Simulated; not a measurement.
{"formula": "LaAl12O19", "space_group": "P6_3mc", "property": "surface energy and work function", "of": {"face": "(1 0 -1 0)", "termination": "La (out of LaAl6O2), with O at 0.17 Å, half a plane of O at 0.80 Å, Al6O2 (out of LaAl6O2) at 1.61 Å and 2 O at 1.73 Å beneath it as cut"}, "method": {"name": "r²SCAN on a slab", "program": "dft", "known_error": "In our r²SCAN tests on four faces of Fe and Ni, work functions were 0.25 to 1.0 eV too low, and Fe's mean surface energy matched measurement; other magnets' are untested."}, "notes": ["The slab was started in the crystal's magnetic order, and no other was tried at the face.", "The surface stress is rough: in our test on one face of a metal, it went from 0.8 to 1.9 N/m with the mesh and the thickness.", "The moments are sizes, for each element's outermost atoms, however deep those lie. Each is within a sphere whose radius is about 0.4 of its atom's shortest bond, so a change in that bond at the face changes the value by that alone.", "The cut isn't flat, but goes round some atoms.", "The cut breaks 14.6 Al–O (1.77 to 1.99 Å) and 6.5 La–O (2.71 to 2.84 Å) bonds per nm², for the two new faces together.", "The slab is bare and stoichiometric. A learned potential (PET-OMat) chose its cut and starting positions, from which r²SCAN relaxed it. A reconstruction may have been missed, and no other thickness was tried.", "The remaining notes are on the crystal's structure and ground state.", "Without a U, r²SCAN can turn an insulating oxide or halide with moments into a metal.", "r²SCAN can give a metal moments that are too large, or that the real one lacks, and can choose the wrong order."], "caution": "Some of these results are doubtful; see the notes after them.", "structure": {"cell": {"a": 5.584, "c": 22.158}, "sites": [["La", "2b", "1/3", "2/3", -0.0001], ["Al", "2a", 0, 0, 0.0149], ["Al", "2a", 0, 0, 0.2513], ["Al", "2b", "1/3", "2/3", 0.2781], ["Al", "2b", "1/3", "2/3", 0.4416], ["Al", "2b", "1/3", "2/3", 0.5612], ["Al", "2b", "1/3", "2/3", 0.7244], ["Al", "6c", 0.1673, 0.8327, 0.8593], ["Al", "6c", 0.1692, 0.8308, 0.1438], ["O", "2a", 0, 0, 0.1019], ["O", "2a", 0, 0, 0.3968], ["O", "2b", "1/3", "2/3", 0.1956], ["O", "2b", "1/3", "2/3", 0.8069], ["O", "6c", 0.1545, 0.8455, 0.6985], ["O", "6c", 0.1557, 0.8443, 0.3023], ["O", "6c", 0.1815, 0.8185, 0.5022], ["O", "6c", 0.4968, 0.5032, 0.1028], ["O", "6c", 0.4969, 0.5031, 0.9002]], "relaxed_in": "r²SCAN", "starting_structure": "a calculated one from the Materials Project", "slab": {"atoms": 192, "thickness_A": 14.6, "surface_cell": {"a": 5.57, "b": 22.16, "gamma": 90.0}}}, "values": {"surface_energy_J_per_m2": 1.06, "work_function_eV": null, "tensile_surface_stress_averaged_over_directions_N_per_m": 1.7, "outer_atoms_move_out_from_slab_middle_A": {"La": -0.25}, "moment_within_spheres_of_topmost_atoms_μB": {"La": 0.0}, "their_moment_within_spheres_in_the_crystal_μB": {"La": 0.33}}, "ground_state": {"method": "r²SCAN", "program": "dft", "energy_above_hull_meV_per_atom": 68, "magnetic_order": "ferromagnetic", "kind_of_order_is_decided_in_this_method": false}, "notes_on_the_results": {"notes": ["The crystal has next to no gap, but the slab has one of 1.33 eV, and its Fermi level is taken at the middle of that. So its levels are unreliable, and aren't given as values.", "By its gap, even the slab's middle seems to have lost the crystal's carriers. So the surface energy and stress may depend on the slab's thickness, and needn't be a thick crystal's.", "The remaining notes are on the crystal's structure and ground state.", "The magnetic order is undecided, since the lowest states are too close to rank with confidence.", "A distortion to a lower symmetry strains the crystal by up to 0.6% and shifts atoms by up to 0.08 Å, which is averaged out in the structure that is given.", "The ground state's Fermi level lies about 0.8 eV above a gap of about 5.7 eV, with 2 electrons between them for every 64 atoms."]}, "run_times": {"this_property": ["The learned potential PET-OMat, first guess at the structure, which DFT may not use (64 atoms): 26 s on 4 vCPUs (AMD EPYC).", "The learned potential PET-OMat, screening and relaxations of candidate slabs, 6 runs: from 7 s (at most 96 atoms) to 18 min (at most 200 atoms, 4 faces) on 16 vCPUs (AMD EPYC), summing to 44 min.", "r²SCAN relaxation in a fixed cell (64 atoms, 49 k-points, spin-polarised, cell with vacuum, 6 steps): 7.2 min on 16 vCPUs (AMD EPYC).", "r²SCAN relaxation in a fixed cell, 4 runs (192 atoms, 14 k-points, spin-polarised, cell with vacuum): from 10 min (9 steps) to 44 min (17 steps) on 32 vCPUs (AMD EPYC), summing to 1.7 h.", "r²SCAN single point, 5 runs (spin-polarised): from 1.8 min (64 atoms, 300 k-points) to 11 min (192 atoms, 30 k-points, cell with vacuum) on 16 vCPUs (AMD EPYC), summing to 36 min.", "r²SCAN single point (192 atoms, 30 k-points, spin-polarised, cell with vacuum): 16 min on 32 vCPUs (AMD EPYC).", "r²SCAN single point with band energies (192 atoms, 30 k-points, bands at 13 k-points, spin-polarised, cell with vacuum): 14 min on 16 vCPUs (AMD EPYC).", "r²SCAN single point with band energies (192 atoms, 30 k-points, bands at 14 k-points, spin-polarised, cell with vacuum): 20 min on 32 vCPUs (AMD EPYC).", "Together these used 100 vCPU-hours.", "These runs were for 3 cuts of its faces together."]}}